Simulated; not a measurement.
{"formula": "Cu2MgSnSe4", "space_group": "I-4", "property": "Bader charges", "method": {"name": "r²SCAN, with Bader's analysis of the density", "program": "our DFT code", "known_error": "In our tests on over 100 crystals, our DFT code's and VASP's mean charges of an element differed by 0.01 e in the median, and by about 0.3 e at most, in perchlorates, where our DFT code's match a calculation with all the electrons."}, "notes": ["A Bader charge is not an oxidation state: in a salt it's usually smaller, and in an alloy it also counts how the atoms share the space.", "Our own script averages the atoms' charges, and gives any maximum of the density on a bond between two like atoms of a non-metal or metalloid to those atoms.", "The values leave out spin–orbit coupling.", "The remaining notes are on the crystal's structure and ground state.", "The ground state's two gaps alone don't show whether spin–orbit coupling has inverted the bands.", "r²SCAN puts Cu's and Ag's filled d levels too high, so such a compound's gap is typically 0.6 to 1.1 eV too narrow, and can close."], "values": {"mean_charges_e": {"Cu": 0.43, "Mg": 1.64, "Sn": 1.22, "Se": -0.93}, "mean_basin_volumes_Å3": {"Cu": 15.6, "Mg": 6.9, "Sn": 22.0, "Se": 33.0}}, "structure": {"cell": {"a": 5.754, "c": 11.597}, "sites": [["Cu", "2a", 0, 0, 0], ["Cu", "2c", 0, 0.5, 0.25], ["Mg", "2b", 0, 0, 0.5], ["Sn", "2d", 0, 0.5, 0.75], ["Se", "8g", 0.2267, 0.25, 0.1239]], "relaxed_in": "r²SCAN", "starting_structure": "a calculated one from the Open Quantum Materials Database"}, "ground_state": {"method": "r²SCAN", "program": "our DFT code", "energy_above_hull_meV_per_atom": 21, "magnetic_order": "none"}, "run_times": {"this_property": ["Our DFT code, r²SCAN single point with Bader charges (8 atoms, 200 k-points): 35 s on 4 vCPUs (AMD EPYC)."]}}